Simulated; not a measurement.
{"formula": "BiZn2VO6", "space_group": "P-1", "property": "point defect", "of": {"defect": "F on O's site", "site": ["O", "2i", 0.3581, 0.1904, 0.494]}, "method": {"name": "HSE06 supercell at one k-point, with the atoms held where r²SCAN left them after a search in PBEsol, and corrected for its size", "program": "VASP 6.6.1, with our DFT code for the band gap and the permittivities, and pydefect 0.10.1 for the correction"}, "notes": ["Only the nearest neighbours are listed, so longer bonds may be left out.", "In such a compound of Bi and V, HSE06's gap may be too wide as well as too narrow, and the levels' depths err with it."], "caution": "Some of these results are doubtful; see the notes after them.", "structure": {"cell": {"a": 5.725, "b": 6.863, "c": 6.897, "alpha": 80.32, "beta": 79.11, "gamma": 80.56}, "sites": [["Bi", "2i", 0.2157, 0.2963, 0.2147], ["Zn", "2i", 0.2762, 0.9082, 0.5885], ["Zn", "2i", 0.2792, 0.3876, 0.6719], ["V", "2i", 0.2284, 0.8052, 0.1148], ["O", "2i", 0.009, 0.3131, 0.8941], ["O", "2i", 0.135, 0.6605, 0.6209], ["O", "2i", 0.1393, 0.9848, 0.279], ["O", "2i", 0.3373, 0.9058, 0.8823], ["O", "2i", 0.3581, 0.1904, 0.494], ["O", "2i", 0.4448, 0.6222, 0.1944]], "relaxed_in": "r²SCAN", "starting_structure": "a calculated one from the Materials Project"}, "values": {"host_band_gap_eV": 4.05, "stable_charges": [1, 0], "further_charges_may_be_stable": true, "transition_levels": [{"charges": "+1/0", "above_valence_band_eV": 3.1, "below_conduction_band_eV": 0.95}]}, "ground_state": {"method": "r²SCAN", "program": "our DFT code", "energy_above_hull_meV_per_atom": 3, "magnetic_order": "none"}, "notes_on_the_results": {"notes": ["Charges from +1 to −1 were calculated, in a supercell of 80 atoms whose images lie 10.5 Å apart. There, at one mean-value k-point, away from Γ, VASP relaxed twelve defect structures with PBEsol, and then, with r²SCAN, the best at each charge that the defect held. A relaxation stops, often at its first step in the second functional, once it is predicted to gain under 4 meV more in the first or 8 meV in the second, and that gain is counted. One that runs out of steps may have up to 50 meV left. The size correction (after Kumagai and Oba) uses a static permittivity of 12.7 to 18.4 by axis. Of three sites it is on the one that is lowest at a charge of +1, by 0.38 and 0.54 eV in PBEsol. Its other charges were started only there, and on another site its levels may differ. Of the six sites that O has, only three were calculated.", "VASP then ran HSE06 on two of the defect's structures and on the perfect cell, with the atoms held. Those are the states that were stable in r²SCAN or might become so, and the hybrid hasn't tested any other charge. The valence-band top is the perfect cell's highest level, moved by r²SCAN's step from its k-point to the true top, and the gap of 4.0 eV is HSE06's by our DFT code. These values leave out spin–orbit coupling, which narrows the ground state's gap by 0.03 eV.", "As the Fermi level rises through the gap, the defect's charge goes from +1 to 0. (+1/0) lies 3.10 eV above the valence-band top and 0.95 eV below the conduction-band bottom. No negative state was found to be stable in the gap (but no starting structure put a second electron into the first one's distortion).", "Counting from the valence-band top, the study from r²SCAN's energies, in the same gap, has (+1/0) at 3.21 eV. That study's energy at a charge of 0 isn't plain r²SCAN's, whose self-interaction tends to spread a carrier. The trapped electron's energy is taken from its orbital, as calculated in the same structure without that carrier.", "At a charge of +1, it has 3 Zn at 2.00 to 2.36 Å and 1 Bi at 2.47 Å, where O had 3 Zn at 1.92 to 2.09 Å and 1 Bi at 2.20 Å. At a charge of 0, with one unpaired electron and 92% of the atoms' spin on one V, it has 3 Zn at 1.99 to 2.36 Å and 1 Bi at 2.44 Å, where O had 3 Zn at 1.92 to 2.09 Å and 1 Bi at 2.20 Å.", "At a charge of 0, HSE06 leaves a force of 0.8 eV/Å, net of any in the perfect cell, on an atom, so that state might gain up to some tenths of an eV by relaxing. With self-interaction taken out, the study in r²SCAN traps an electron 0.83 eV from the conduction-band bottom, at a charge of 0. Methods can differ by half an eV or more on such a carrier, even on one structure.", "At a charge of −1 the extra electrons spread widely from each of the search's usual starting structures that settled in PBEsol, whose conduction band lies too low. So four distorted starting structures were relaxed again at a k-point where that band lies 0.10 eV higher. None gave a settled structure with those electrons localised in the gap. A DX centre isn't ruled out.", "The remaining notes are on the crystal's structure and ground state.", "Without spin–orbit coupling, a wide gap in r²SCAN of an oxide of Bi is typically within about 10% of the measured edge of absorption."], "on_the_method": {"known_error": "Twenty donors' levels were 0.13 eV from measured ones on average, but the eight deeper than 0.1 eV were 0.3 off and the worst 1.2."}}, "run_times": {"this_property": ["Our DFT code, r²SCAN single point (20 atoms, 36 k-points): 10 s on 4 vCPUs (Intel Xeon Platinum 8488C).", "Our DFT code, HSE06 single point with band energies (20 atoms, 30 k-points, bands at 5 k-points): 3.4 min on 16 vCPUs (Intel Xeon).", "Our DFT code, r²SCAN single point with band energies (20 atoms, 80 k-points, bands at 4 k-points): 7 s on 16 vCPUs (Intel Xeon).", "Our DFT code, r²SCAN DFPT Γ-point phonons, permittivity and Born charges with their ground state (20 atoms, 36 k-points, further k-points of its own for the field's response): 37 s on 16 vCPUs (AMD EPYC).", "pydefect, finite-size charge corrections, 18 runs: 2 to 3 s each on 4 vCPUs, summing to 39 s.", "Its runs, timed or not, include those on the perfect crystal, and the semilocal search for the defect's structures."]}}